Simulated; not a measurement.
{"formula": "CaAuZnGe2", "space_group": "I-4m2", "property": "orbital make-up of the electronic states", "method": {"name": "r²SCAN, with Löwdin's projections of the states", "program": "our DFT code", "known_error": "In our tests on 61 crystals, our DFT code and VASP agreed within 0.05 eV on a centre and 1 point on a share nine times in ten, but another choice of orbitals often changes a share by 10 to 60% of itself, and typically moves a centre by 0.1 eV, or by 0.3 for an early metal's d and 0.7 for a metal's p."}, "notes": ["Our DFT code projects the states on free atoms' orbitals, made orthogonal by Löwdin's method, and our own script averages over energy, so counts and shares are approximate.", "A shell's centre is the mean energy of the middle 80% of its filled states, over all its element's atoms, and its marks are the means around their 10% and 90% points. Its count includes its share of the bonds, so a formally empty shell has one too.", "In our tests against measurement (in arXiv:1505.05245 and arXiv:2007.11150), r²SCAN put the d states of Zn and Cd 1.6 to 3.2 eV too high.", "Energies are from the Fermi level, and states are counted down to −12 eV, or −17 for Zn 3d, Ge 4s and Ge 4p. A shell may have gaps between its marks, so its centre is a mean and needn't be a level. Weight in a distant band can pull a mark far out, and the centre too.", "Densities of states are of both spins, and are converged to about 5%, except beside narrow peaks and in dips. Those at the Fermi level are averaged over about 0.1 eV, so beside a steep edge they take in its tail.", "The rest of the states lies in shells that aren't named, such as most elements' outer s, or in no orbital, as between the atoms. Most metals' empty p shells aren't projected on, so their neighbours' counts and shares take in part of that weight.", "The empty d shell of Ca is projected on for the shares, and not for the counts.", "The d shell of Ca is wide enough to take in part of the neighbours' states, so its weight at the Fermi level can be too high.", "These states are calculated without spin–orbit coupling, which would split Au 5d."], "values": {"filled_shells": {"Au 5d": {"electrons_per_atom": 9.7, "centre_eV": -5.43, "lower_mark_eV": -6.6, "upper_mark_eV": -3.4}, "Zn 3d": {"electrons_per_atom": 10.0, "centre_eV": -7.94, "lower_mark_eV": -8.2, "upper_mark_eV": -7.5}, "Ge 4s": {"electrons_per_atom": 1.6, "centre_eV": -9.21, "lower_mark_eV": -11.4, "upper_mark_eV": -3.0}, "Ge 4p": {"electrons_per_atom": 3.6, "centre_eV": -3.53, "lower_mark_eV": -7.4, "upper_mark_eV": -0.9}}, "states_at_the_fermi_level_per_eV_per_atom": 0.2, "mean_states_per_eV_per_atom_in_ranges_from_the_fermi_level": {"−1.5 to 0 eV": 0.29, "−0.3 to 0 eV": 0.2, "0 to 0.3 eV": 0.21, "0 to 1.5 eV": 0.28}, "shares_at_the_fermi_level_percent": {"Ge 4p": 52, "Ca 3d": 18, "Au 5d": 8, "Ge 4s": 6, "Zn 3d": 1, "the rest": 15}, "states_at_the_fermi_level_per_eV_per_atom_of_its_element": {"Ca 3d": 0.18, "Au 5d": 0.085, "Zn 3d": 0.009, "Ge 4s": 0.031, "Ge 4p": 0.26}}, "structure": {"cell": {"a": 4.262, "c": 10.785}, "sites": [["Ca", "2a", 0, 0, 0], ["Au", "2c", 0, 0.5, 0.25], ["Zn", "2d", 0, 0.5, 0.75], ["Ge", "4e", 0, 0, 0.3868]], "relaxed_in": "r²SCAN", "starting_structure": "a calculated one from the Alexandria database"}, "ground_state": {"method": "r²SCAN", "program": "our DFT code", "energy_above_hull_meV_per_atom": 47, "magnetic_order": "none"}, "notes_on_the_results": {"notes": ["Within 1.5 eV of the Fermi level the density of states, per eV and atom and averaged over about 0.1 eV, is highest (0.45) at +1.05 eV. Within 1.5 eV of the Fermi level it is lowest (0.15) at +0.55 eV."]}, "run_times": {"this_property": ["Our DFT code, r²SCAN single point with density of states, 2 runs (5 atoms, 9×9×9 k-mesh, 17×17×17 k-mesh for the density of states): 49 to 60 s each on 4 vCPUs (AMD EPYC).", "Of these, the runs added for the analysis of the shells (methods run: r²SCAN) used 3.3 vCPU-minutes.", "Of these, the runs added for the analysis of the Fermi level (methods run: r²SCAN) used 4.0 vCPU-minutes.", "A calculation may also rest on runs that weren't added for it."]}}